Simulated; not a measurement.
{"formula": "LaAu5Ge2", "space_group": "Immm", "property": "relaxed structure and formation energy", "method": {"name": "r²SCAN", "program": "dft", "known_error": "On alloys and other crystals with few anions or none in our tests, it missed measured formation enthalpies by 0.05 eV per atom and volumes by 1.5% on average. Its competing phases and elements may have used any of our builds. Put on one zero, their energies agreed within 0.13 meV per atom in nine of ten, but about one magnetic run in fifty ended in another state."}, "notes": ["A learned potential took the relaxation's first steps, and DFT finished it. No distortion of lower symmetry was looked for, except any that an order of spins or orbitals brings, so the crystal may be unstable against one.", "The values with spin–orbit coupling rest on a further run, with no atom moved. All the others leave it out.", "The hull is built from a list of measured and predicted phases of these elements, in the same method. Most of those were relaxed by a learned potential and then loosely by DFT, which in a few left the potential's cell as it was.", "In our tests the cohesive energies of 22 transition metals missed by 0.4 eV per atom on average, and a compound carries its elements' errors in proportion.", "The states at the Fermi level are averaged over about 0.1 eV.", "A label such as Au1 counts that element's sites, in the structure's order.", "The formation energy is relative to double hcp La, fcc Au and diamond Ge.", "Our list of phases has no other structure of this formula, so none was compared."], "values": {"formation_energy_eV_per_atom": -0.371, "energy_above_hull_meV_per_atom": 48, "cohesive_energy_eV_per_atom": 3.97, "band_gap_eV": 0.0, "states_at_fermi_level_per_eV_per_atom": 0.34, "unenhanced_sommerfeld_coefficient_mJ_per_K2_per_mol_of_atoms": 0.79, "density_g_per_cm3": 12.99, "volume_Å3_per_atom": 20.28, "magnetic_order": "none", "formation_energy_with_spin_orbit_eV_per_atom": -0.381, "band_gap_with_spin_orbit_eV": 0.0, "states_at_fermi_level_with_spin_orbit_per_eV_per_atom": 0.34, "dimensions_of_bonding": 3, "is_polar": false, "nearest_neighbours_Å": {"Au–Ge": 2.48, "La–Ge": 3.37}, "neighbours": {"La": "4 Ge at 3.37 Å and 14 Au (8 at 3.42, 2 at 3.62 and 4 at 3.95 Å)", "Au1": "2 Ge at 2.55 Å (180° apart), 8 Au at 2.98 Å and 2 La at 3.62 Å", "Au2": "3 Ge (1 at 2.48 and 2 at 2.84 Å), 6 Au (2 at 2.85, 2 at 2.98 and 2 at 3.24 Å) and 3 La (2 at 3.42 and 1 at 3.95 Å)", "Ge": "7 Au (2 at 2.48, 1 at 2.55 and 4 at 2.84 Å) and 2 La at 3.37 Å"}, "lowest_mixture_of_other_formulas": [{"formula": "LaAu6", "space_group": "C2/c", "share_of_atoms": 0.504, "formation_energy_eV_per_atom": -0.484, "structure_is_by_analogy": true}, {"formula": "Ge", "share_of_atoms": 0.25}, {"formula": "La14Au51", "space_group": "P-6", "share_of_atoms": 0.246, "formation_energy_eV_per_atom": -0.712, "structure_is_from": "the Materials Project"}], "energy_above_that_mixture_meV_per_atom": 48}, "structure": {"cell": {"a": 4.378, "b": 7.249, "c": 10.224}, "sites": [["La", "2a", 0, 0, 0], ["Au", "2d", 0.5, 0, 0.5], ["Au", "8l", 0, 0.1965, 0.3605], ["Ge", "4j", 0.5, 0, 0.251]], "relaxed_in": "r²SCAN", "before_relaxation": {"source": "a calculated one from the Alexandria database", "space_group": "Immm", "cell": {"a": 4.414, "b": 7.331, "c": 10.304}, "sites": [["La", "2a", 0, 0, 0], ["Au", "2d", 0.5, 0, 0.5], ["Au", "8l", 0, 0.1972, 0.3613], ["Ge", "4j", 0.5, 0, 0.2514]]}}, "notes_on_the_results": {"notes": ["The relaxed crystal is itself among the listed phases, one from Alexandria.", "No lower state came from starting with parallel spins."]}, "run_times": {"relaxation_and_ground_state": ["The learned potential PET-MAD, first guess at the structure, which DFT may not use (8 atoms): 17 s on 4 vCPUs (AMD EPYC).", "r²SCAN single point, 5 runs (8 atoms): from 10 s (256 k-points, light settings) to 29 s (256 k-points, spin-polarised, light settings) on 4 vCPUs (AMD EPYC), summing to 88 s.", "r²SCAN relaxation (8 atoms, 288 k-points, 6 steps): 10 s on 16 vCPUs (AMD EPYC).", "r²SCAN single point with band energies (8 atoms, 288 k-points, bands at 228 k-points): 11 s on 16 vCPUs (AMD EPYC).", "r²SCAN single point with density of states (8 atoms, 135 k-points, 1,080-point k-mesh for the density of states): 12 s on 16 vCPUs (AMD EPYC).", "r²SCAN+SOC single point with density of states (8 atoms, 135 k-points, 1,080-point k-mesh for the density of states): 30 s on 16 vCPUs (AMD EPYC).", "Together these used 24 vCPU-minutes."]}}